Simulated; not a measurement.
{"material": "CuAu(101) on WB(112) (α-MoB structure)", "family": "metal films on borides", "design": {"metal": "CuAu(101)", "substrate": "WB(112)"}, "interface": "CuAu(101) on WB(112) (α-MoB structure)", "metal_structure": "L1₀", "model": "A clean film on a clean face, at 0 K. It is strained to a common cell with at least six of its atoms to a layer, and never to a smaller one or a multiple of that, even where the two lattices match, so it usually meets the face at many different sites. The work of adhesion is the work to part them, or twice the metal's surface energy if that is less. The contact angle follows from it by the Young–Dupré equation.", "method": "r²SCAN+rVV10 with PAW at 450 eV, in the DFT code. The learned potential PET-MAD searched for the face's reconstruction and the film's placing, and DFT relaxed the lowest that it found, with the ceramic's lower half held and the film's outer layers rigid. There is no dipole correction. Each material's crystal and surface energy, and an insulator's band edges, were calculated once beforehand, and aren't among this design's timed runs.", "check_against_measurements": {"summary": "The work of adhesion was compared with published wetting, mostly read at second hand (Samsonov 1973, Passerone 2006 and 2007, and others). Nearly all is of liquid drops, whose works were divided by 0.78, the median ratio of the liquids' measured tensions to the calculated surface energies. On 18 pairs, changes were 1.21 J/m² off, against 1.36 for predicting none. All 18 were calculated to wet fully, though 13 were measured at over 90°, perhaps on oxidised faces. Each value is then twice the metal's surface energy, whatever the substrate. With one disputed pair, Cu on TiB₂, the method is no better than predicting no change. The height is unchecked. Those pairs are all on TiB₂, ZrB₂ and HfB₂, so the other borides are unchecked, as are films of Sb, Bi and compounds.", "properties": {"work of adhesion": {"bar": "missed, with an error in a change of 1.21 J/m² where at most 0.45 was allowed, and 55% of signs right where 80% were needed", "least_change_taken_as_resolved": "1.3 J/m²"}}}, "warnings": ["The film is perfectly ordered, and none of its elements is let gather at a face. Its contact angle is only formal."], "work_of_adhesion_J_per_m2": 2.81, "work_to_part_J_per_m2": 2.96, "work_to_part_before_sides_relax_J_per_m2": 3.35, "work_to_part_by_PET_MAD_J_per_m2": 2.36, "given_back_as_sides_relax_J_per_m2": {"film": 0.19, "ceramic": 0.21}, "contact_angle_degrees": 0, "metal_surface_energy_J_per_m2": 1.41, "ceramic_surface_energy_mean_of_both_faces_J_per_m2": 2.81, "first_layer_above_highest_ceramic_atom_angstrom": 1.87, "first_layer_to_nearest_ceramic_atom": {"Au–B": {"least_angstrom": 2.27, "mean_angstrom": 2.6, "film_atoms": 3, "film_atoms_near_the_least": 1, "near_means_within_angstrom": 0.35}, "Au–W": {"least_angstrom": 2.77, "mean_angstrom": 2.84, "film_atoms": 3, "film_atoms_near_the_least": 3, "near_means_within_angstrom": 0.35}, "Cu–B": {"least_angstrom": 2.09, "mean_angstrom": 2.26, "film_atoms": 3, "film_atoms_near_the_least": 2, "near_means_within_angstrom": 0.35}, "Cu–W": {"least_angstrom": 2.58, "mean_angstrom": 2.67, "film_atoms": 3, "film_atoms_near_the_least": 3, "near_means_within_angstrom": 0.35}}, "in_the_top_angstrom_of_a_cell_of_the_bare_face": "4 B and 4 W", "area_angstrom2": 38.5, "film_principal_strains": [0.0214, -0.0262], "angle_as_laid_between_film_shortest_in_plane_bond_and_face_shortest_repeat_degrees": 33.3, "k_mesh": [6, 3, 1], "crystals": ["WB is indexed in I41/amd, with a = 3.124 Å, c = 16.869 Å, as DFT relaxed it. It started from the Crystallography Open Database's entry 9008954, which PET-MAD relaxed first.", "CuAu is indexed in P4/mmm, with a = 2.845 Å, c = 3.533 Å, as DFT relaxed it. It started from the Crystallography Open Database's entry 9004223, which PET-MAD relaxed first."], "structure_relaxed_by_PET_MAD": {"cell_angstrom": [[4.417, 0.0, 0.0], [0.0, 8.719, 0.0], [0.0, 0.0, 26.878]], "elements": ["B", "B", "W", "W", "W", "W", "B", "B", "B", "B", "W", "W", "W", "W", "B", "B", "B", "B", "W", "W", "W", "W", "B", "B", "B", "B", "W", "W", "W", "W", "B", "B", "Cu", "Cu", "Cu", "Au", "Au", "Au", "Cu", "Cu", "Cu", "Au", "Au", "Au", "Cu", "Cu", "Cu", "Au", "Au", "Au", "Cu", "Cu", "Cu", "Au", "Au", "Au"], "positions_angstrom": [[3.302, 6.413, 5.5], [0.013, 2.053, 5.5], [2.204, 2.634, 5.838], [1.11, 6.994, 5.838], [3.298, 0.02, 6.148], [0.016, 4.379, 6.148], [2.252, 5.002, 5.744], [1.062, 0.642, 5.743], [1.091, 5.796, 7.663], [2.222, 1.437, 7.663], [0.025, 2.096, 7.854], [3.288, 6.456, 7.854], [1.104, 8.185, 8.246], [2.209, 3.826, 8.246], [0.0, 4.491, 8.42], [3.313, 0.132, 8.42], [3.3, 5.236, 9.806], [0.011, 0.884, 9.812], [2.227, 1.56, 9.972], [1.086, 5.916, 9.967], [3.291, 7.643, 10.369], [0.025, 3.289, 10.384], [2.218, 3.962, 10.581], [1.097, 8.329, 10.57], [1.093, 4.696, 12.083], [2.226, 0.338, 12.093], [0.013, 1.026, 12.098], [3.294, 5.392, 12.081], [1.092, 7.092, 12.408], [2.221, 2.725, 12.45], [0.031, 3.379, 12.707], [3.297, 7.752, 12.71], [4.89, 8.327, 14.611], [4.928, 11.112, 14.523], [5.021, 13.861, 14.219], [7.124, 9.727, 14.788], [7.217, 12.631, 14.901], [7.146, 15.464, 14.731], [7.102, 8.225, 16.972], [7.107, 11.139, 17.024], [7.113, 14.102, 17.03], [4.877, 9.7, 16.886], [4.899, 12.625, 16.861], [4.887, 15.493, 16.79], [4.49, 8.253, 19.162], [4.49, 11.159, 19.162], [4.49, 14.065, 19.162], [6.699, 9.706, 19.162], [6.699, 12.612, 19.162], [6.699, 15.519, 19.162], [6.228, 8.253, 21.378], [6.228, 11.159, 21.378], [6.228, 14.065, 21.378], [4.02, 9.706, 21.378], [4.02, 12.612, 21.378], [4.02, 15.519, 21.378]]}, "structure_relaxed_by_DFT": {"cell_angstrom": [[4.417, 0.0, 0.0], [0.0, 8.719, 0.0], [0.0, 0.0, 26.878]], "elements": ["B", "B", "W", "W", "W", "W", "B", "B", "B", "B", "W", "W", "W", "W", "B", "B", "B", "B", "W", "W", "W", "W", "B", "B", "B", "B", "W", "W", "W", "W", "B", "B", "Cu", "Cu", "Cu", "Au", "Au", "Au", "Cu", "Cu", "Cu", "Au", "Au", "Au", "Cu", "Cu", "Cu", "Au", "Au", "Au", "Cu", "Cu", "Cu", "Au", "Au", "Au"], "positions_angstrom": [[3.302, 6.413, 5.5], [0.013, 2.053, 5.5], [2.204, 2.634, 5.838], [1.11, 6.994, 5.838], [3.298, 0.02, 6.148], [0.016, 4.379, 6.148], [2.252, 5.002, 5.744], [1.062, 0.642, 5.743], [1.091, 5.796, 7.663], [2.222, 1.437, 7.663], [0.025, 2.096, 7.854], [3.288, 6.456, 7.854], [1.104, 8.185, 8.246], [2.209, 3.826, 8.246], [0.0, 4.491, 8.42], [3.313, 0.132, 8.42], [3.3, 5.236, 9.794], [0.013, 0.886, 9.8], [2.229, 1.556, 9.951], [1.085, 5.912, 9.95], [3.299, 7.635, 10.369], [0.022, 3.279, 10.384], [2.212, 3.946, 10.554], [1.11, 8.317, 10.542], [1.109, 4.688, 12.074], [2.228, 0.338, 12.138], [0.012, 1.014, 12.06], [3.309, 5.382, 12.048], [1.111, 7.092, 12.39], [2.221, 2.721, 12.441], [0.025, 3.374, 12.717], [3.324, 7.739, 12.728], [4.877, 8.369, 14.533], [4.927, 11.096, 14.489], [5.03, 13.846, 14.215], [7.113, 9.733, 14.776], [7.225, 12.64, 14.866], [7.142, 15.475, 14.684], [7.162, 8.215, 16.931], [7.163, 11.147, 16.975], [7.176, 14.112, 16.984], [4.916, 9.695, 16.823], [4.947, 12.63, 16.791], [4.936, 15.497, 16.682], [4.453, 8.253, 19.078], [4.453, 11.16, 19.078], [4.453, 14.066, 19.078], [6.662, 9.706, 19.078], [6.662, 12.613, 19.078], [6.662, 15.519, 19.078], [6.191, 8.253, 21.294], [6.191, 11.16, 21.294], [6.191, 14.066, 21.294], [3.982, 9.706, 21.294], [3.982, 12.613, 21.294], [3.982, 15.519, 21.294]]}, "work_of_adhesion_is_capped": "The calculated work to part is larger than the metal's own work of cohesion, so the work of adhesion is the latter. The work to part is the interface's, and a margin of under about 0.1 J/m² doesn't settle which would break first.", "run_times": ["search of a film's placings with PET-MAD (56 atoms): 50 s on 16 vCPUs (AMD EPYC).", "r²SCAN+rVV10 relaxation of a slab, 5 runs (24 to 56 atoms): 53 to 225 s each on 16 vCPUs (AMD EPYC, Intel Xeon)."]}